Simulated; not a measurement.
{"formula": "La3Ni2P2N3", "space_group": "I4/mmm", "property": "surface energy and work function", "of": {"face": "(1 0 3)", "termination": "half a plane of La, with La at 0.44 Å and Ni at 0.84 Å beneath it as cut"}, "method": {"name": "r²SCAN on a slab", "program": "dft", "known_error": "In our r²SCAN tests, work functions were 0.2 eV too low on average and up to 0.7 (37 faces of 16 crystals), and five elements' mean surface energies within 21% of measurement; compounds' are untested."}, "notes": ["The slab has no spin, so any moment that Ni would take up at the face is left out.", "The surface stress is rough: in our test on one face of a metal, it went from 0.8 to 1.9 N/m with the mesh and the thickness.", "The cut leaves half of one plane on each side, and a face that ends in a whole plane can have very different values.", "The cut breaks 17.4 La–La (3.77 to 3.80 Å), 15.2 La–N (2.47 to 2.69 Å), 13.0 La–Ni (3.31 Å), 8.7 La–P (3.10 Å), 4.3 Ni–Ni (2.69 Å) and 4.3 Ni–P (2.24 Å) bonds per nm², for the two new faces together.", "The slab is bare and stoichiometric. A learned potential (PET-OMat) chose its cut and starting positions, from which r²SCAN relaxed it. A reconstruction may have been missed, and no other thickness was tried."], "values": {"surface_energy_J_per_m2": 1.59, "work_function_eV": 2.95, "tensile_surface_stress_averaged_over_directions_N_per_m": 0.0, "outer_atoms_move_out_from_slab_middle_A": {"La": -0.26}}, "structure": {"cell": {"a": 3.803, "c": 21.396}, "sites": [["La", "2a", 0, 0, 0], ["La", "4e", 0, 0, 0.3766], ["Ni", "4d", 0, 0.5, 0.25], ["P", "4e", 0, 0, 0.1951], ["N", "2b", 0, 0, 0.5], ["N", "4e", 0, 0, 0.1152]], "relaxed_in": "r²SCAN", "starting_structure": "a guess, made by putting other elements into another crystal's structure, and relaxing or resizing it with learned potentials", "slab": {"atoms": 80, "thickness_A": 13.4, "surface_cell": {"a": 7.61, "b": 12.27, "gamma": 98.9}}}, "ground_state": {"method": "r²SCAN", "program": "dft", "energy_above_hull_meV_per_atom": 0, "magnetic_order": "none"}, "notes_on_the_results": {"notes": ["Another cut of this face gives 1.61 J/m², as the mean of its two sides."]}, "run_times": {"this_property": ["The learned potential PET-OMat, first guess at the structure, which DFT may not use (10 atoms): 7 s on 4 vCPUs (Intel Xeon).", "The learned potential PET-OMat, screening and relaxations of candidate slabs, 3 runs (at most 112 atoms): from 52 s (1 face) to 5.3 min (14 faces) on 16 vCPUs, summing to 7.5 min.", "r²SCAN relaxation in a fixed cell (10 atoms, 100 k-points, cell with vacuum, 5 steps): 26 s on 4 vCPUs (AMD EPYC).", "r²SCAN relaxation in a fixed cell, 5 runs (cell with vacuum): from 1.8 min (30 atoms, 40 k-points, 6 steps) to 4.4 min (60 atoms, 20 k-points, 9 steps) on 16 vCPUs, summing to 12 min.", "r²SCAN single point (10 atoms, 225 k-points, cell with vacuum): 23 s on 4 vCPUs (AMD EPYC).", "r²SCAN single point, 10 runs: from 31 s (10 atoms, 1,575 k-points) to 2.8 min (80 atoms, 40 k-points, cell with vacuum) on 16 vCPUs (AMD EPYC), summing to 15 min.", "Together these used 9.2 vCPU-hours.", "These runs were for 6 cuts of its faces together."]}}